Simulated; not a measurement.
{"step": "Si2H6* → 2 SiH3*", "covered_by": "I*, 8 in the cell, or 5.9 a nm²", "face": "Mo₃Si(110)", "about": "Part of a network of reactions for the thermal atomic layer deposition of Mo3Si on itself. The slab was cut from the crystal at rev-vdW-DF2's lattice (a = 4.891 Å), and is 6.7 Å thick, with its lowest 44% of atoms held and Si outermost. In rev-vdW-DF2 it had the lowest surface energy of 15 endings of 5 low-index faces that aren't polar, each in its smallest cell, at chemical potentials midway between those of the film's equilibria with its two neighbouring solids. In rev-vdW-DF2's tests of this slab with Cl, CO and an adatom, a finer k-mesh than the energies' moved an energy of adsorption by up to 0.008 eV (0.5%), a wider cell (where the site was the same) by 0.005 eV (0.3%), and more held layers by 0.05 eV (3.1%), where the percentages are of those energies' mean size.", "method": "Plane-wave PAW DFT in our DFT code. rev-vdW-DF2 made the structures and vibrations, from starts that learned potentials proposed, and r²SCAN+rVV10, optB88-vdW and RPBE are single points on those structures. optB88-vdW is close kin to rev-vdW-DF2, so their agreement shows little. RPBE has no dispersion, so it binds large fragments too weakly, to the slab and to each other. A star marks what is adsorbed. Energies are electronic, with no zero-point energy unless they say so. PET-MAD ran with D3 dispersion. The slab is Mo48Si24, with its lowest 32 atoms held, in a cell of 1.35 nm² by 25 Å, with a dipole correction. Its k-mesh is 2×2 shifted for structures and 3×3 shifted for energies, which are extrapolated from a Gaussian smearing of 0.2 eV. Each energy had a search for lower electronic states. rev-vdW-DF2's also tested for a magnet, and the other methods have spin only where it found one. In a bond or a structure the slab's atoms are marked (s) and the layer's (l), and z is from the slab's highest atom under the layer alone. Atoms count as bonded within 1.22 times the sum of their covalent radii plus 0.1 Å, and hollows of different stacking aren't told apart. Wavenumbers are with the slab held still, so by the reduced mass the stretch of a bond to one of its atoms is too low, by up to about half where that atom is much the lighter. The layer is held still too, so the stretch of a heavy atom's bond to one of its light atoms can be several times too low. The layer's copies are spectators, and whatever the equation names is added to them. Every structure has that same count, which stay whole on the slab but are arranged anew, and its energy is taken against the layer alone, as its own search arranged it, which needn't be the lowest way. What is added can squeeze the spectators into the rest of a small cell, which can cost more than on a wide face at this coverage. Only a metal atom that is added, bare or in a complex, may bond to spectators, and not if one of its ligands is their like. Any other bond to one counts as another species, and so as another step. Whether such a layer would form, or last at a process's temperature, isn't tested here. Each reactant and product is at its lowest found, in a cell of its own with the whole layer. But Si2H6* was sought by landing the free molecule, so a lower form may lie behind a barrier. A path may pass through such a form, and the values still count from the given one.", "the_layer_alone_in_rev-vdW-DF2": {"copies_by_their_bonds": {"I to 1 Mo and 1 Si": 8}}, "search": "The learned potential PET-MAD began 36 scans and 80 guesses with the bonds half made, tried tops in 128 further arrangements of the spectators, and refined the lowest. DFT tried 1 of its lowest paths, and a lower one may exist. Moves between sites, of the spectators too, are taken to be faster than the step.", "known_errors": ["Against 15 barriers of small molecules on Ru, Rh, Ir and NiAl, derived from measurements (three are those of functionals that match molecular beams, one of them RPBE), the mean absolute error was 0.41 eV (46% of the mean size) in rev-vdW-DF2, 0.50 (55%) in r²SCAN+rVV10, 0.35 (39%) in optB88-vdW and 0.16 (18%) in RPBE. On average rev-vdW-DF2 put the 7 from the gas 0.56 eV (77%) too low, the 5 splittings on the surface 0.29 eV (31%) too low and the 3 recombinations 0.28 eV (22%) too high. In rev-vdW-DF2, 29 differences between them of over 0.2 eV (0.87 on average) were 58% off, and 86% had the right sign. So rev-vdW-DF2 missed our pass mark (0.2 eV and 25%, with differences under 50% off and 85% right in sign). RPBE met it. Trends between faces are barely tested. No measured case had a halogen, a precursor or a large ligand, or was on Mo or a silicide.", "That check is of clean faces. Among spectators only two values were checked, water's binding among O on Ru and CO's barrier to burning among O on Rh (with 0.44 of a layer, against the measured 0.5), and the mean absolute error was 0.18 eV (20% of the mean size) in rev-vdW-DF2, 0.33 (37%) in r²SCAN+rVV10, 0.18 (21%) in optB88-vdW and 0.27 (30%) in RPBE. These are too few for a pass.", "A lower arrangement may exist. A fragment that is no step's reactant has seldom had such a start.", "Of 161 random states and tops on covered faces, a search twice as long from another seed found one lower by over 0.1 eV for 29 (18%), by 1.12 eV at most, and only a higher one for 25. It found one for 1 of the 2 that had none.", "In 14 random cases with no spin in the narrower cells, VASP's r²SCAN+rVV10 gave the saddles' heights over their two ends within 0.008 eV of this program's on average (1.0% of their mean size), and 0.04 eV at worst."], "outcome": "The top is a saddle that was converged on DFT's forces, with a negative curvature along its mode. DFT relaxations from its two sides gave the structures before and after it. Those could stop at 0.05 eV/Å, so either may be a shelf and no true minimum.", "top_above_the_reactants_eV": {"covered": {"rev-vdW-DF2": 1.73, "r²SCAN+rVV10": 1.96, "optB88-vdW": 1.97, "RPBE": 2.81, "range": "1.08 eV, 51% of their mean size (0.24 eV without RPBE)"}, "clean": {"rev-vdW-DF2": 0.1, "r²SCAN+rVV10": 0.12, "optB88-vdW": 0.1, "RPBE": 0.11}}, "top_above_the_free_molecule_eV": {"covered": {"rev-vdW-DF2": 1.46, "r²SCAN+rVV10": 1.68, "optB88-vdW": 1.61, "RPBE": 2.96, "range": "1.50 eV, 78% of their mean size (0.22 eV without RPBE)", "signs": "agree"}, "clean": {"rev-vdW-DF2": -1.62, "r²SCAN+rVV10": -1.74, "optB88-vdW": -1.43, "RPBE": -0.71}}, "top_above_the_products_eV": {"covered": {"rev-vdW-DF2": 1.04, "r²SCAN+rVV10": 1.32, "optB88-vdW": 0.88, "RPBE": 1.14, "range": "0.44 eV, 40% of their mean size (0.44 eV without RPBE)"}, "clean": {"rev-vdW-DF2": 0.84, "r²SCAN+rVV10": 1.01, "optB88-vdW": 0.67, "RPBE": 0.76}}, "reaction_energy_eV": {"covered": {"rev-vdW-DF2": 0.68, "r²SCAN+rVV10": 0.64, "optB88-vdW": 1.09, "RPBE": 1.67, "range": "1.03 eV, 101% of their mean size (0.45 eV without RPBE)", "signs": "agree"}}, "rise_of_the_top_from_the_clean_face_eV": {"rev-vdW-DF2": 3.08, "r²SCAN+rVV10": 3.42, "optB88-vdW": 3.04, "RPBE": 3.66, "range": "0.62 eV, 19% of their mean size (0.38 eV without RPBE)", "signs": "agree"}, "rates": {"about": "By transition-state theory, at kT/h over the highest in free energy of the top and the two sides, with no tunnelling, diffusion or count of equivalent paths. Where two fragments meet, a constant is per site, and is to be multiplied by both coverages. The adsorbate's atoms vibrate harmonically on a rigid slab, with imaginary modes and those under 50 cm⁻¹ raised to that, which understates the entropy of what is loosely bound. They leave out the layer's own vibrations and the entropy of its arrangements.", "°C": [200, 300, 400], "forward": {"rev-vdW-DF2_zero_point_change_to_the_top_eV": -0.05, "rev-vdW-DF2_prefactor_over_the_top_at_300_°C_per_s": "3.0e+10", "log10_rate_constant_per_s": {"rev-vdW-DF2": [-7.4, -4.3, -2.1], "r²SCAN+rVV10": [-9.9, -6.3, -3.9], "optB88-vdW": [-9.9, -6.4, -3.9], "RPBE": [-18.9, -13.8, -10.2], "range": [11.5, 9.5, 8.1], "range_without_RPBE": [2.5, 2.1, 1.8]}}, "backward": {"rev-vdW-DF2_zero_point_change_to_the_top_eV": 0.0, "rev-vdW-DF2_prefactor_over_the_top_at_300_°C_per_s": "4.5e+13", "log10_rate_constant_per_s": {"rev-vdW-DF2": [2.5, 4.5, 5.9], "r²SCAN+rVV10": [-0.5, 2.0, 3.8], "optB88-vdW": [4.2, 5.9, 7.1], "RPBE": [1.4, 3.6, 5.2], "range": [4.7, 3.9, 3.3], "range_without_RPBE": [4.7, 3.9, 3.3]}}, "from_the_gas": {"about": "Of an ideal gas that is trapped at every collision, and then either leaves or takes this step, on 15 sites a nm². It assumes a free way to where the path begins, which may be a ready hole in the layer, so the real chance may be orders of magnitude lower.", "collisions_per_site_and_s_at_10_Pa": [10000.0, 9300.0, 8600.0], "log10_chance_per_collision_if_the_way_in_is_free": {"rev-vdW-DF2": [-20.0, -17.2, -15.2], "r²SCAN+rVV10": [-22.3, -19.1, -16.8], "optB88-vdW": [-21.6, -18.5, -16.3], "RPBE": [-36.0, -30.4, -26.4], "range": [16.0, 13.2, 11.2], "range_without_RPBE": [2.3, 1.9, 1.6]}}}, "in_rev-vdW-DF2": {"apart": {"Si2H6*": "it lies clear of the slab", "SiH3*": "Si to 2 Mo and 2 Si; H to 1 Mo (×2)"}, "along_the_path": {"before": {"eV_against_the_top_on_the_structures_mesh": -0.95, "parting_Si1–Si5_Å": 2.35, "bonded": "Si to 1 Mo; H to 1 Mo"}, "top": {"eV_against_the_top_on_the_structures_mesh": 0.0, "parting_Si1–Si5_Å": 2.66, "bonded": "Si to 1 Mo and 1 Si; H to 1 Mo; Si to 1 Si"}, "after": {"eV_against_the_top_on_the_structures_mesh": -0.8, "parting_Si1–Si5_Å": 3.69, "bonded": "Si to 1 Mo and 1 Si; H to 1 Mo; Si to 1 Si"}}, "at_the_top": {"bonds_to_the_slab_Å": {"Si1–Mo(s)": [2.46], "Si1–Si(s)": [2.81], "H2–Mo(s)": [1.75], "Si5–Si(s)": [2.69]}, "own_bonds_Å": {"Si1–H2": 1.83, "Si1–H3": 1.5, "Si1–H4": 1.5, "Si1–Si5": 2.66, "Si5–H6": 1.49, "Si5–H7": 1.5, "Si5–H8": 1.5}, "bader_charge_e": -0.12, "bader_charges_e": {"Si1": 1.57, "H2": -0.34, "H3": -0.61, "H4": -0.62, "Si5": 1.77, "H6": -0.65, "H7": -0.61, "H8": -0.62}, "work_function_eV": {"the_layer_alone": 4.83, "with_it": 5.06}, "wavenumbers_cm-1": "214i 87 117 136 195 260 294 370 423 451 533 571 598 772 777 866 889 900 1702 1998 2085 2103 2113 2143", "to_the_nearest_spectators_Å": ["H8–I(l) 2.63", "H2–I(l) 2.90", "Si5–I(l) 3.42"], "structure_Å": "Si1 0.00 0.00 1.64; H2 1.21 1.28 1.12; H3 -0.77 -1.29 1.70; H4 -0.23 0.77 2.90; Si5 1.99 -1.27 2.87; H6 2.72 -0.07 3.37; H7 0.83 -1.47 3.80; H8 2.86 -2.46 3.09; Mo(s) 0.81 0.85 -0.53; Si(s) -1.57 1.65 0.00; Si(s) 2.30 -1.15 0.20; I(l) 5.18 -3.10 2.03; I(l) 2.52 3.23 2.81; I(l) 0.16 -4.09 2.23"}}, "notes": ["Si2H6* is bound differently on the clean face (Si to 2 Mo and 2 Si; H to 1 Mo; Si to 1 Mo and 1 Si; H to 1 Si), so the two faces' values are of unlike states.", "On the clean face, the Si–Si distance is already 2.95 Å in the minimum before the saddle, which is past what counts as a bond. ", "In RPBE the reactant lies above the free molecule at this structure, so barriers and rates from that state mean little there."], "doubts": ["Some of these results are doubtful; see the notes after them."], "notes_on_the_results": {"doubts": ["On PET-MAD 6 of 56 starts of Si2H6* broke up, so it may split where it reaches the slab, as most of those starts put it in a ready hole in the layer. Its state is only the lowest that stayed whole.", "In rev-vdW-DF2 1 of 5 starts of SiH3* didn't stay as they were. The lowest of those bonded to a spectator, or changed or pushed off one, 0.17 eV below the given state, which may be short-lived."]}, "run_times": ["a search for a fragment's layers with the learned potential PET-MAD (84 atoms): 1,198 s on 16 vCPUs (AMD EPYC).", "anneals by molecular dynamics, and relaxations with a learned potential, and not DFT (80 atoms): 90 s on one shared H100.", "relaxations with a learned potential, and not DFT (80 atoms): 1 s on one shared H100.", "rev-vdW-DF2 relaxation of a slab in our DFT code, 4 runs (80 atoms): 91 to 306 s each on 16 vCPUs (AMD EPYC, Intel Xeon).", "rev-vdW-DF2 single point on a slab in our DFT code, with a search for lower electronic states, 4 runs (80 to 88 atoms): 34 to 456 s each on 16 vCPUs (AMD EPYC, Intel Xeon).", "a search for a fragment's poses with the learned potential PET-MAD (80 atoms): 496 s on 16 vCPUs (AMD EPYC).", "a search for a step's saddles with the learned potential PET-MAD, 2 runs (80 to 88 atoms): 965 to 3,450 s each on 16 vCPUs (AMD EPYC, Intel Xeon).", "a search for a fragment's poses among spectators with the learned potential PET-MAD (88 atoms): 525 s on 16 vCPUs (AMD EPYC).", "rev-vdW-DF2 search for a saddle and its ends in our DFT code, with the learned potential PET-MAD choosing the steps (88 atoms): 548 s on 16 vCPUs (AMD EPYC).", "r²SCAN+rVV10 single point on a slab in our DFT code, with a search for lower electronic states, 2 runs (80 to 88 atoms): 178 to 400 s each on 16 vCPUs (AMD EPYC, Intel Xeon).", "optB88-vdW single point on a slab in our DFT code, with a search for lower electronic states, 2 runs (80 to 88 atoms): 66 to 197 s each on 16 vCPUs (AMD EPYC, Intel Xeon).", "RPBE single point on a slab in our DFT code, with a search for lower electronic states, 2 runs (80 to 88 atoms): 43 to 44 s each on 16 vCPUs (AMD EPYC).", "rev-vdW-DF2 force constants of an adsorbate by finite differences in our DFT code, 2 runs (88 atoms): 307 to 388 s each on 16 vCPUs (AMD EPYC)."]}